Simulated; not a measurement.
{"formula": "SrCu3Cr4O12", "space_group": "Im-3", "property": "magnetic moments under pressure", "method": {"name": "r²SCAN+U (U = 1 eV on Cr), from cells of slightly less and more volume with the shape and atoms relaxed, at 0 K", "program": "dft", "known_error": "In our tests of r²SCAN on three strongly magnetic metals, the net moment's fall with pressure was within 12% of the measured one in two of them, but three times too small in YFe₂, and in 29 crystals whose d ln m/d ln V was 1 or more, another meta-GGA found no magnetic order in half, and typically differed by a factor of two in the rest."}, "notes": ["The remaining notes are on the crystal's structure and ground state.", "r²SCAN binds monovalent Cu in oxides too weakly against divalent Cu and the metal, by about 0.1 eV for each Cu atom in our test against measurement. So it makes Cu₂O unstable against CuO and Cu, though the real one is stable.", "r²SCAN+U can choose the wrong magnetic order, or give one to a crystal that really has none."], "caution": "The crystal's structure or ground state is in some doubt; see the notes after the results.", "values": {"log_moment_slope_with_log_volume": 0.55, "hydrostatic_bulk_modulus_GPa": 221}, "structure": {"cell": {"a": 7.281}, "sites": [["Sr", "2a", 0, 0, 0], ["Cu", "6b", 0, 0.5, 0.5], ["Cr", "8c", 0.25, 0.25, 0.25], ["O", "24g", 0, 0.1752, 0.3131]], "relaxed_in": "r²SCAN+U (U = 1 eV on Cr)", "starting_structure": "a calculated one from the Alexandria database"}, "ground_state": {"method": "r²SCAN+U", "program": "dft", "energy_above_hull_meV_per_atom": 42, "magnetic_order": "antiferromagnetic"}, "notes_on_the_results": {"notes": ["With 2% less and more volume (steps of 0.02 in ln V), and the shape and atoms relaxed, in the same magnetic order, the pressure changes by +4.63 and −4.22 GPa, which is a bulk modulus of 221 GPa.", "The integral of the spin density's size, which is 0.55 μB per atom, changes by −1.09% when squeezed and by +1.10% when stretched, so d ln m/d ln V is 0.55.", "The remaining notes are on the crystal's structure and ground state.", "In its magnetic order, a distortion strains the crystal by up to 0.6%, which is averaged out in the structure that is given.", "The crystal comes out as a metal with its U, which suits insulators: a U favours moments, and an order of charges or orbitals that would open a gap can be missed."]}, "run_times": {"this_property": ["r²SCAN+U relaxation in a fixed cell, 6 runs (20 atoms, 500 k-points, spin-polarised): from 76 s (1 step) to 3.1 min (3 steps) on 16 vCPUs (Intel Xeon), summing to 11 min."]}}